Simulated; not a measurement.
{"material": "amorphous Sb₂₁S₆₅Te₁₄", "nominal_atomic_percent": {"S": 65.0, "Sb": 21.0, "Te": 14.0}, "how_its_cells_were_made": "A learned potential (a NEP) cooled 6 melts of about 100 atoms (starting temperature 1200 K) at 0.7 K/ps, under 0.3 GPa, and another, PET-MAD, annealed them. VASP, in r²SCAN+rVV10 without spin, then relaxed each glass's atoms and volume at 0 K. The melts were cooled under a load, which was chosen to bring six trial glasses near their measured densities. So fast a quench leaves more disorder than a real glass has, and the composition may really crystallise or unmix.", "cells": 6, "density": {"method": "The volume that VASP's r²SCAN+rVV10 gave after the learned potential's quench.", "known_error": "It was about 4% under the measured density in 32 chalcogenide glasses and films.", "g_per_cm3": 3.83}, "thermal_conductivity": {"method": "Calculated by the harmonic theory of Allen and Feldman, in r²SCAN+rVV10 without spin, by our plane-wave PAW DFT code. That relaxed each cell's atoms again at its volume, to 0.003 eV/Å, and found its force constants by perturbation theory, at 300 eV and Γ. They were interpolated to 4×4×4 wavevectors, with the long-ranged forces of the Born charges. Those forces are left out in cells 1, 2, 3, 5 and 6, where the filled and empty levels at that k-point, which may be a defect's, lie within 0.5 eV, and the levels there are smeared by 0.05 eV. A mode's diffusivity sums its couplings to the others by the heat flux, and we gave that sum's delta function a Gaussian's standard deviation of 0.44 to 0.48 meV, which is four spacings of the lower half of the modes. The modes have Bose–Einstein statistics, and the structure is frozen at every temperature. Anharmonicity, the long free paths of sound waves, any electrons' heat and a film's interfaces are left out.", "known_error": "It usually reads low, and it failed its check on changes. For about 35 chalcogenide glasses and films at room temperature, it gave a median of about 0.75 of the measured value, and 0.6 to 1.15 for eight in ten. Most bulk selenides read about 0.7, as did Ge₂Sb₂Te₅, the best-measured film, while one laboratory's films and two Te-rich glasses mostly read high. It followed the changes among bulk Ge–Ga–Se glasses, but among like tellurides it did worse than assuming none. Other temperatures are unchecked, and many such glasses soften or crystallise below 600 K.", "numerical_tests": "In tests on about ten chalcogenide cells, another k-point moved the value at 300 K by up to 4%, and the recommended 500 eV by about 1% at most. Leaving out the Born charges' forces lowered it by 2 to 6%. VASP's force constants, with our own sum, gave 7% more in one cell. Twice the atoms moved GeSe₂'s by −1 ± 3%.", "cautions": ["Some of these results are doubtful; see the notes after them."], "at_300_k_w_per_m_k": 0.171, "its_standard_error_over_the_cells": 0.006, "by_cell_at_300_k_w_per_m_k": {"1": 0.156, "2": 0.16, "3": 0.17, "4": 0.179, "5": 0.167, "6": 0.194}, "thermal_diffusivity_at_300_k_mm2_per_s": 0.125, "by_temperature_w_per_m_k": {"100 K": 0.147, "150 K": 0.16, "200 K": 0.166, "250 K": 0.169, "300 K": 0.171, "400 K": 0.173, "500 K": 0.174, "600 K": 0.175}, "notes_on_the_results": {"cautions": ["In cells 3, 5 and 6, some interpolated modes away from Γ are imaginary, and are left out."]}}, "minimum_thermal_conductivity": {"method": "Cahill and Pohl's formula, for comparison, with the speeds of sound from Voigt's averages of VASP's r²SCAN+rVV10 elastic constants. For those a learned potential proposed how the ions follow a strain.", "known_error": "It reads high. For about 35 chalcogenides, the value at 300 K was a median 1.3 times the measured one, and 1.1 to 2.1 for eight in ten. Such cells' Young's moduli average about 14% under the measured ones, so the speeds are probably a little low.", "longitudinal_and_transverse_speeds_km_per_s": [2.54, 1.39], "at_300_k_w_per_m_k": 0.32, "at_high_temperature_w_per_m_k": 0.32}, "thermodynamics": {"method": "Our harmonic sums over the same r²SCAN+rVV10 modes of our DFT code, at constant volume.", "known_error": "They weren't checked against measurements. They leave out anharmonicity, expansion, the glass transition and the configurational entropy.", "heat_capacity_j_per_g_k": {"100 K": 0.241, "150 K": 0.296, "200 K": 0.328, "250 K": 0.346, "300 K": 0.357, "400 K": 0.37, "500 K": 0.376, "600 K": 0.38}, "vibrational_entropy_at_300_k_j_per_k_and_mole_of_atoms": 37.3, "zero_point_energy_mev_per_atom": 32.9}, "vibrations": {"method": "Our sums over the same harmonic r²SCAN+rVV10 modes and Allen–Feldman diffusivities of our DFT code, with the cells pooled. A participation ratio is 1 where all atoms share a mode's energy equally.", "known_error": "They weren't checked against measurements. In four cells of various glasses, VASP's wavenumbers agreed within about 5 cm⁻¹ (root mean square). So small a cell describes the lowest band poorly, and overstates a localised mode's participation ratio.", "columns": ["per cent of the modes", "their mean diffusivity in mm²/s", "per cent of the conductivity at 300 K", "their mean participation ratio at Γ", "per cent of the infrared intensity at Γ, by the Born charges of cell 4"], "by_wavenumber_per_cm": {"0 to 50": [13.6, 0.337, 39.9, 0.34, 2.1], "50 to 100": [21.6, 0.166, 30.7, 0.36, 8.3], "100 to 150": [17.7, 0.101, 15.1, 0.32, 11.1], "150 to 200": [9.2, 0.05, 3.7, 0.15, 8.4], "200 to 250": [6.4, 0.033, 1.6, 0.08, 18.2], "250 to 300": [11.7, 0.058, 5.1, 0.15, 29.4], "300 to 350": [12.8, 0.041, 3.7, 0.13, 17.4], "350 to 400": [2.1, 0.004, 0.1, 0.03, 1.9], "400 to 450": [1.1, 0.0, 0.0, 0.02, 0.6], "450 to 500": [2.6, 0.001, 0.0, 0.03, 0.5], "500 to 550": [0.9, 0.001, 0.0, 0.03, 0.6], "550 to 600": [0.2, 0.003, 0.0, 0.02, 1.6]}}, "run_times": ["r²SCAN+rVV10 relaxation, perturbation theory and Allen–Feldman sums in our DFT code, 5 runs (97 to 103 atoms): 457 to 616 s each on 16 vCPUs (AMD EPYC).", "r²SCAN+rVV10 relaxation, perturbation theory with a field and Allen–Feldman sums in our DFT code (103 atoms): 681 s on 16 vCPUs (AMD EPYC)."]}